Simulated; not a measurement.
{"formula": "La2CuO4", "space_group": "Cmce", "property": "surface energy and band edges", "of": {"face": "(1 1 0)", "terminations": ["Cu, with La at 0.69 Å beneath it as cut", "La, with O at 0.23 Å beneath it as cut"]}, "method": {"name": "r²SCAN on a slab, with HSE06 for the band edges that are marked so", "program": "dft", "known_error": "Magnets with a gap are untested, and on ten faces of other crystals ionisation energies were on average 0.8 eV too low in r²SCAN and 0.4 eV off in HSE06, and up to 1.7 and 1.1 too low."}, "notes": ["Those differ slightly, which adds to the error of any difference between the runs, and can by itself fail a check.", "The slab was started in the crystal's magnetic order, and no other was tried at the face.", "The band edges are the crystal's own, and leave out the face's states in the gap, which either side may hold.", "The moments are sizes, for each element's outermost atoms, however deep those lie. Each is within a sphere whose radius is about 0.4 of its atom's shortest bond, so a change in that bond at the face changes the value by that alone.", "The cut breaks 20.7 La–O (2.58 to 2.74 Å) and 7.8 Cu–O (1.91 to 2.46 Å) bonds per nm², for the two new faces together.", "The slab's two sides differ, so its energy and stress are their means, and any pair of numbers is in the order of the terminations.", "The slab's atoms weren't shaken in DFT, so any distortion that orders the orbitals at the face may have been missed. In our tests with a U on six faces whose ions have a choice of orbitals, shaking lowered two surface energies, by 12 and 23%.", "The slab is bare and stoichiometric. A learned potential (PET-OMat) chose its cut and starting positions, from which r²SCAN relaxed it, with its middle held. A reconstruction may have been missed.", "The remaining notes are on the crystal's structure and ground state.", "A real form can lie above another if it is made at high pressure or temperature. DFT can also misrank two forms, as r²SCAN puts rutile above anatase, and hcp Co above bcc.", "r²SCAN can choose the wrong magnetic order, or give one to a crystal that really has none."], "caution": "Some of these results are doubtful; see the notes after them.", "structure": {"cell": {"a": 5.324, "b": 13.143, "c": 5.454}, "sites": [["La", "8f", 0, 0.1389, 0.4888], ["Cu", "4a", 0, 0, 0], ["O", "8e", 0.25, 0.4901, 0.25], ["O", "8f", 0, 0.1856, 0.0517]], "relaxed_in": "r²SCAN", "starting_structure": "a measured one from the Crystallography Open Database", "slab": {"atoms": 70, "thickness_A": 24.7, "surface_cell": {"a": 5.45, "b": 7.09, "gamma": 90.0}}}, "values": {"mean_surface_energy_J_per_m2": 1.1, "ionisation_energy_eV": [3.82, 3.05], "electron_affinity_eV": [2.94, 2.17], "ionisation_energy_hse06_eV": [5.16, 3.71], "electron_affinity_hse06_eV": [1.89, 0.44], "empty_surface_states_below_conduction_bottom_eV": 0.48, "mean_tensile_surface_stress_averaged_over_directions_N_per_m": 0.1, "outer_atoms_move_out_from_slab_middle_A": [{"Cu": -0.43}, {"La": -0.28}], "moment_within_spheres_of_topmost_atoms_μB": [{"Cu": 0.02}, {"Cu": 0.02}], "their_moment_within_spheres_in_the_crystal_μB": [{"Cu": 0.5}, {"Cu": 0.5}]}, "ground_state": {"method": "r²SCAN", "program": "dft", "energy_above_hull_meV_per_atom": 25, "magnetic_order": "antiferromagnetic"}, "notes_on_the_results": {"notes": ["Relaxing forms new Cu–O bonds of 1.84 Å in place of severed ones.", "It moves Cu atoms by up to 1.0 Å, so the values are of a face that has rearranged, and may no longer end as it was cut.", "The slab has a gap of at most 0.3 eV. That may be because its faces have states of their own or charge passes between them, but also because its d or f electrons have filled other orbitals than in the crystal, so all its values are doubtful.", "HSE06 changes the step in potential across the face by 0.5 eV, far more than usual, so its band edges are less sure.", "Another cut of this face gives 1.04 J/m².", "The remaining notes are on the crystal's structure and ground state.", "The crystal lies 25 meV per atom above another structure of this formula, one from the Materials Project in space group I4/mmm.", "Without a U, the gap in r²SCAN of a compound with moments on an open d shell can be several times too narrow."]}, "run_times": {"this_property": ["The learned potential PET-OMat, first guess at the structure, which DFT may not use (14 atoms): 13 s on 4 vCPUs (AMD EPYC).", "The learned potential PET-OMat, screening and relaxations of candidate slabs, 4 runs: from 2.0 min (at most 96 atoms, 1 face) to 3.6 min (at most 96 atoms, 13 faces) on 16 vCPUs, summing to 11 min.", "r²SCAN single point, 14 runs (spin-polarised): from 18 s (14 atoms, 168 k-points) to 4.1 min (70 atoms, 24 k-points, cell with vacuum) on 16 vCPUs (AMD EPYC), summing to 24 min.", "r²SCAN relaxation in a fixed cell, 8 runs (spin-polarised, cell with vacuum): from 2.2 min (42 atoms, 20 k-points, 6 steps) to 6.2 min (140 atoms, 12 k-points, 5 steps) on 16 vCPUs (AMD EPYC), summing to 34 min.", "r²SCAN single point with band energies, 4 runs (spin-polarised): from 12 s (14 atoms, 162 k-points, bands at 1 k-point) to 8.5 min (84 atoms, 18 k-points, bands at 22 k-points, cell with vacuum) on 16 vCPUs, summing to 19 min.", "r²SCAN single point with band energies (14 atoms, 36 k-points, bands at 1 k-point, spin-polarised): 11 s on 4 vCPUs (AMD EPYC).", "HSE06 single point with band energies (14 atoms, 36 k-points, bands at 5 k-points, spin-polarised): 46 s on 16 vCPUs (AMD EPYC).", "HSE06 single point (42 atoms, 9 k-points, spin-polarised, cell with vacuum): 68 min on 16 vCPUs (AMD EPYC).", "HSE06 single point (56 atoms, 8 k-points, spin-polarised, cell with vacuum): 2.0 h on 32 vCPUs (AMD EPYC).", "r²SCAN single point, 2 runs (84 atoms, spin-polarised, cell with vacuum): 5.2 min (6 k-points) and 9.1 min (12 k-points) on 16 vCPUs (AMD EPYC).", "r²SCAN single point (140 atoms, 12 k-points, spin-polarised, cell with vacuum): 15 min on 32 vCPUs (AMD EPYC).", "r²SCAN single point with band energies (140 atoms, 12 k-points, bands at 17 k-points, spin-polarised, cell with vacuum): 24 min on 32 vCPUs (AMD EPYC).", "HSE06 single point, unfinished (84 atoms, 6 k-points, spin-polarised, cell with vacuum): 5.0 h on 32 vCPUs (AMD EPYC).", "HSE06 single point, unfinished (56 atoms, 8 k-points, spin-polarised, cell with vacuum): 5.0 h on 16 vCPUs (AMD EPYC).", "Together these used 369 vCPU-hours.", "These runs were for 4 cuts of its faces together."]}}